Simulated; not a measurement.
{"molecule": "Ti(CH2SiMe3)Cl3", "what": "The cross section and rate for the ionisation of trichloro(trimethylsilylmethyl)titanium by electrons, with its polarisability, in the gas", "formula": "C4H11Cl3SiTi", "ligands": {"CH2SiMe3": "trimethylsilylmethyl"}, "about": "Each species is calculated as one molecule in vacuum, in its lowest form found. Molecules are chosen to fill series, and some have never been made.", "series": ["The ions of M(CH2SiMe3)Cl3, in the gas", "The ions of TiCl3X, in the gas"], "method": {"structure": "The lowest form found of the neutral, a singlet, from starts that the learned potential OrbMol-v2 proposed. It was relaxed in ωB97X-D3(BJ), in PySCF.", "cross_section": "The binary-encounter-Bethe (BEB) model of Kim and Rudd (Phys. Rev. A 50, 3954), a formula with no fitted constant, on the binding and kinetic energies of Hartree–Fock orbitals from PySCF 2.15.1. Those are in def2-TZVP. The level with the largest share (92%) of the orbital that ωB97X-D3(BJ)'s ion lacks is moved to ωB97M-V's vertical ionisation energy, as is any that lies above that, and the others keep Hartree–Fock's energies, which are often too deep. The rates depend strongly on those levels, so they're rougher than the peak. It's the total over all the ions that a collision gives, but leaves out excitation followed by autoionisation. Orbitals of like energies are listed together. Atoms beyond Ne have that basis uncontracted, and SBKJC core potentials, after Huo and Kim (Chem. Phys. Lett. 319, 576). Ionisation from those cores is left out.", "on_G₀W₀'s_levels": "The same sum, on ωB97X-D3(BJ)'s orbitals in that basis, with their binding energies from PySCF's G₀W₀ (density-fitted, by analytic continuation), and with no level moved. Each estimates a band of the photoelectron spectrum, without spin–orbit coupling, though beyond about 20 eV a real band often breaks up into satellites. Levels that DFT puts deeper than 40 eV only keep DFT's energies, and are marked so. A level's make-up is Löwdin's, in the free atoms' orbitals.", "dipole_and_polarisability": "ωB97M-V without its VV10 term, in PySCF, with all electrons in x2c-TZVPPall and diffuse functions. The polarisability is the electronic part alone, from the dipole in small static fields."}, "checks_against_measurements": ["On 1 measured peak cross section of a transition metal's compound, BEB on Hartree–Fock's levels is off by 0.30 Å² (2.0%), but that is too few to judge. BEB on G₀W₀'s levels is off by 9.7%.", "The rates, and the cross sections away from the peak, aren't checked.", "On 23 measured first photoelectron bands of transition metals' compounds (mostly closed shells), G₀W₀ is off by a mean of 0.25 eV (2.6%) and at most 0.7 eV, which passes the limit of 5% that was set beforehand. Their deeper levels aren't checked.", "On 16 measured polarisabilities (of hydrides, halides, three metallocenes and OsO4), ωB97M-V is off by a mean of 0.31 Å³ (3.6%), which passes the limit of 6% that was set beforehand, as do its trends. It had no case like this one, so this counts as unchecked."], "vertical_ionisation_energy_eV": {"ωB97M-V": 9.98, "PBE0-D3(BJ)": 9.67, "r²SCAN-D4": 9.42, "B2GP-PLYP-D3(BJ)": 9.82}, "Hartree–Fock_orbitals_[binding_eV,kinetic_eV,electrons]": [[11.5, 39.7, 2, "moved to the ionisation energy"], [12.0, 28.9, 4], [12.4, 24.1, 2], [12.8, 23.9, 2], [12.8, 27.9, 2], [13.2, 25.3, 2], [13.5, 24.1, 4], [13.7, 28.4, 2], [14.3, 31.3, 4], [14.7, 26.5, 6], [15.1, 25.0, 2], [15.5, 24.0, 4], [15.9, 22.7, 2], [16.4, 23.8, 2], [17.5, 20.9, 2], [25.3, 33.5, 6], [26.9, 27.5, 2], [29.5, 16.0, 6], [53.8, 66.2, 6], [84.2, 37.6, 2], [305.1, 435.9, 8]], "BEB_cross_section_Å²": {"10 eV": 0.00176, "12 eV": 0.24, "15 eV": 2.28, "20 eV": 8.57, "30 eV": 17.2, "50 eV": 24.3, "70 eV": 25.7, "100 eV": 25.0, "200 eV": 19.6, "500 eV": 11.4, "1000 eV": 6.88}, "its_peak": {"eV": 73, "Å²": 25.7}, "BEB_rate_coefficient_for_Maxwellian_electrons_m³_per_s": {"kT = 2 eV": {"value": 3.5e-16, "with_the_methods'_highest_and_lowest_ionisation_energies": [3.5e-16, 3.9e-16]}, "kT = 3 eV": {"value": 3.6e-15, "with_the_methods'_highest_and_lowest_ionisation_energies": [3.6e-15, 3.9e-15]}, "kT = 5 eV": {"value": 2.9e-14, "with_the_methods'_highest_and_lowest_ionisation_energies": [2.9e-14, 3e-14]}, "kT = 10 eV": {"value": 1.7e-13, "with_the_methods'_highest_and_lowest_ionisation_energies": [1.7e-13, 1.7e-13]}}, "on_G₀W₀'s_levels": {"G₀W₀_levels_[binding_eV,kinetic_eV,electrons,make-up]": [[10.3, 42.3, 2, "66% C 2p"], [11.1, 29.5, 4, "62% C 2p"], [11.5, 24.5, 2, "98% Cl 3p"], [11.7, 29.6, 2, "51% Cl 3p, 32% C 2p"], [11.9, 24.6, 2, "91% Cl 3p"], [12.1, 26.3, 2, "60% Cl 3p, 24% C 2p"], [12.5, 26.7, 6, "74% Cl 3p"], [13.0, 34.4, 4, "78% Cl 3p"], [13.5, 27.6, 2, "64% Cl 3p"], [13.8, 27.2, 4, "50% C 2p, 34% H 1s"], [14.1, 25.4, 2, "55% C 2p, 33% H 1s"], [14.5, 24.3, 4, "58% C 2p, 33% H 1s"], [14.9, 23.6, 4, "57% C 2p, 30% H 1s"], [15.9, 21.5, 2, "59% C 2p, 20% Si 3s"], [21.9, 34.5, 4, "52% C 2s, 34% H 1s"], [22.2, 33.8, 2, "51% C 2s, 37% H 1s"], [23.3, 27.4, 2, "48% C 2s, 29% H 1s"], [24.5, 16.2, 6, "90% Cl 3s"], [46.2, 65.2, 6, "98% Ti 3p", "DFT's"], [71.5, 37.0, 2, "97% Ti 3s", "DFT's"], [279.2, 435.5, 8, "99% C 1s", "DFT's"]], "BEB_cross_section_Å²": {"12 eV": 0.458, "15 eV": 3.9, "20 eV": 11.2, "30 eV": 21.0, "50 eV": 28.3, "70 eV": 29.5, "100 eV": 28.4, "200 eV": 22.0, "500 eV": 12.7, "1000 eV": 7.63}, "its_peak": {"eV": 70, "Å²": 29.5}, "BEB_rate_coefficient_for_Maxwellian_electrons_m³_per_s": {"kT = 2 eV": 5.3e-16, "kT = 3 eV": 5.2e-15, "kT = 5 eV": 3.8e-14, "kT = 10 eV": 2.1e-13}, "agreement": "Its first level, at 10.29 eV, is 3% above ωB97M-V's vertical ionisation energy. Its peak is 15% above that on Hartree–Fock's levels, and its rate at kT = 3 eV is 44% above theirs."}, "in_ωB97M-V": {"dipole_moment_D": 2.52, "mean_polarisability_Å³": 23.0}, "atoms_in_ωB97X-D3(BJ)_Å": "Ti 0.000 0.000 0.000; C -2.693 -1.397 -2.872; Si -1.241 -0.236 -3.048; C 0.328 -1.191 -3.397; C -1.550 0.966 -4.450; C -1.090 0.778 -1.460; H -2.556 -2.094 -2.031; H -3.628 -0.838 -2.706; H -2.816 -1.995 -3.789; H 0.220 -1.734 -4.351; H 1.198 -0.521 -3.486; H 0.549 -1.932 -2.614; H -0.707 1.665 -4.567; H -1.675 0.427 -5.404; H -2.462 1.559 -4.274; H -2.086 0.967 -1.020; H -0.594 1.750 -1.644; Cl -0.478 1.169 1.778; Cl 2.082 0.240 -0.602; Cl -0.638 -2.076 0.201", "run_times": ["ωB97X-D3(BJ) relaxations of a neutral species, with its vibrations, and its single points in four functionals and with spin–orbit coupling, and its ions at that structure, its Hartree–Fock orbitals and its dipole in small fields, in PySCF (20 atoms): 2,245 s on 8 vCPUs (AMD EPYC).", "ωB97X-D3(BJ) single points of a neutral and its cation, with the neutral's Hartree–Fock orbitals and G0W0 levels, in PySCF (20 atoms): 416 s on 8 vCPUs (Intel Xeon)."]}